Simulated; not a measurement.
{"formula": "MnCoPt6", "space_group": "C2/m", "property": "orbital make-up of the electronic states", "method": {"name": "r²SCAN, with Löwdin's projections of the states", "program": "our DFT code", "known_error": "In our tests on 61 crystals, our DFT code and VASP agreed within 0.05 eV on a centre and 1 point on a share nine times in ten, but another choice of orbitals often changes a share by 10 to 60% of itself, and typically moves a centre by 0.1 eV, or by 0.3 for an early metal's d and 0.7 for a metal's p."}, "notes": ["Our DFT code projects the states on free atoms' orbitals, made orthogonal by Löwdin's method, and our own script averages over energy, so counts and shares are approximate.", "A shell's centre is the mean energy of the middle 80% of its filled states, over all its element's atoms, and its marks are the means around their 10% and 90% points. Its count includes its share of the bonds, so a formally empty shell has one too.", "Energies are from the Fermi level, and states are counted down to −12 eV. A shell may have gaps between its marks, so its centre is a mean and needn't be a level. Weight in a distant band can pull a mark far out, and the centre too.", "Densities of states are of both spins, and are converged to about 5%, except beside narrow peaks and in dips. Those at the Fermi level are averaged over about 0.1 eV, so beside a steep edge they take in its tail.", "The rest of the states lies in shells that aren't named, such as most elements' outer s, or in no orbital, as between the atoms. Most metals' empty p shells aren't projected on, so their neighbours' counts and shares take in part of that weight.", "These states are calculated without spin–orbit coupling, which would split Pt 5d.", "The remaining notes are on the crystal's structure and ground state.", "r²SCAN puts the magnetic metals Cr, Fe and Co too low in energy beside many of their compounds, so one that has been made can seem unstable, most of all where that element is among its competing phases.", "r²SCAN can give a metal moments that are too large, or that the real one lacks, and can choose the wrong order."], "values": {"filled_shells": {"Mn 3d": {"electrons_per_atom": 5.5, "centre_eV": -2.83, "lower_mark_eV": -5.2, "upper_mark_eV": -1.0}, "Co 3d": {"electrons_per_atom": 7.5, "centre_eV": -2.89, "lower_mark_eV": -5.2, "upper_mark_eV": -0.8}, "Pt 5d": {"electrons_per_atom": 9.0, "centre_eV": -3.48, "lower_mark_eV": -6.0, "upper_mark_eV": -0.8}}, "states_at_the_fermi_level_per_eV_per_atom": 0.88, "mean_states_per_eV_per_atom_in_ranges_from_the_fermi_level": {"−1.5 to 0 eV": 1.14, "−0.3 to 0 eV": 1.03, "0 to 0.3 eV": 0.76, "0 to 1.5 eV": 0.6}, "shares_at_the_fermi_level_percent": {"Pt 5d": 79, "Co 3d": 8, "Mn 3d": 3, "the rest": 9}, "states_at_the_fermi_level_per_eV_per_atom_of_its_element": {"Mn 3d": 0.23, "Co 3d": 0.58, "Pt 5d": 0.93}}, "structure": {"cell": {"a": 8.693, "b": 3.906, "c": 7.801, "beta": 116.69}, "sites": [["Mn", "2a", 0, 0, 0], ["Co", "2c", 0, 0, 0.5], ["Pt", "4i", 0.251, 0, 0.3765], ["Pt", "4i", 0.2476, 0, 0.8723], ["Pt", "4i", 0.5002, 0, 0.2504]], "relaxed_in": "r²SCAN", "starting_structure": "a calculated one from the Alexandria database"}, "ground_state": {"method": "r²SCAN", "program": "our DFT code", "energy_above_hull_meV_per_atom": 60, "magnetic_order": "ferromagnetic"}, "notes_on_the_results": {"notes": ["Within 1.5 eV of the Fermi level the density of states, per eV and atom and averaged over about 0.1 eV, is highest (1.51) at the lower end of that range. Within 1.5 eV of the Fermi level it is lowest (0.35) at the upper end of that range."]}, "run_times": {"this_property": ["Our DFT code, r²SCAN single point with density of states (8 atoms, 10×10×10 k-mesh, 19×19×19 k-mesh for the density of states, spin-polarised): 4.8 min on 16 vCPUs (Intel Xeon)."]}}